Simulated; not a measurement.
{"formula": "BiCuO2", "space_group": "Immm", "property": "effective masses", "method": {"name": "r²SCAN without spin–orbit coupling or phonons, as the bare bands' conductivity masses, averaged over each edge's carriers at 300 K", "program": "The DFT code and BoltzTraP2 26.3.1"}, "notes": ["A carrier's mass is the harmonic mean over directions.", "The distance to the next band is the least at one k-point, among the states within 0.1 eV of the edge.", "Spin–orbit coupling on its heavy atoms can change the masses markedly.", "Coordinates of k are in the reciprocal axes of the conventional cell.", "The remaining notes are on the crystal's structure and ground state.", "r²SCAN binds monovalent Cu in oxides too weakly against divalent Cu and the metal, by about 0.1 eV for each Cu atom in our test against measurement. So it makes Cu₂O unstable against CuO and Cu, though the real one is stable.", "r²SCAN puts Cu's and Ag's filled d levels too high, so such a compound's gap is typically 0.8 to 1.5 eV too narrow, and can close."], "caution": "Some of these results are doubtful; see the notes after them.", "values": {"electron_mass_mₑ": 0.4, "electron_masses_by_direction_mₑ": {"along c": 0.32, "along b": 0.41, "along a": 0.5}, "electron_density_of_states_mass_mₑ": 0.63, "effective_density_of_conduction_states_at_300_K_per_cm3": 1.3e+19, "conduction_bottom_at": "near k = (0.43, 0, 1)", "distance_to_the_next_conduction_band_eV": 1.77, "hole_mass_mₑ": 1.5, "hole_masses_by_direction_mₑ": {"along b": 0.61, "along a": 3.3, "along c": 12}, "hole_density_of_states_mass_mₑ": 3.4, "effective_density_of_valence_states_at_300_K_per_cm3": 1.6e+20, "valence_top_at": "zone-boundary point k = (0.5, 0, 0.5)", "distance_to_the_next_valence_band_eV": 0.38}, "structure": {"cell": {"a": 3.999, "b": 5.915, "c": 11.15}, "sites": [["Bi", "4i", 0, 0, 0.3053], ["Cu", "4g", 0, 0.2204, 0], ["O", "8l", 0, 0.2518, 0.162]], "relaxed_in": "r²SCAN", "starting_structure": "a calculated one from the Alexandria database"}, "ground_state": {"method": "r²SCAN", "program": "dft", "energy_above_hull_meV_per_atom": 95, "magnetic_order": "none"}, "notes_on_the_results": {"notes": ["The gap of these bands, 0.85 eV, is well under HSE06's with spin–orbit coupling, 1.56, so their edges may be other states than the real ones, or have other shapes.", "The remaining notes are on the crystal's structure and ground state.", "Another structure of this formula, one from the Materials Project in space group P2_1/m, lies 46 meV per atom below the crystal."], "on_the_method": {"known_error": "These bands' gap is far from HSE06's, which our tests don't cover, and a light band's mass can then be off by a factor of two or more."}}, "run_times": {"this_property": ["r²SCAN single point with band energies, 2 runs (8 atoms, 192 k-points): 15 s (bands at 77 k-points) and 15 s (bands at 105 k-points) on 4 vCPUs (AMD EPYC).", "r²SCAN single point with band energies, 4 runs (8 atoms, 192 k-points): from 10 s (bands at 320 k-points) to 15 s (bands at 277 k-points) on 16 vCPUs (AMD EPYC), summing to 51 s.", "BoltzTraP2, band interpolation and Boltzmann transport (8 atoms, 3 bands, 673 irreducible k-points): 38 s on 4 vCPUs (AMD EPYC).", "Together these used 18 vCPU-minutes."]}}